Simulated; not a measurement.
{"film": "amorphous In–Zn oxide (In:Zn = 1:1)", "defect": "one added H", "method": "Plane-wave PAW DFT in VASP 6.6.1, with the potentials In_d, Ga_d_GW, Zn, O and H, at 450 eV, in a periodic amorphous cell of about 72 metal atoms, made self-consistent at the one k-point (¼, ¼, ¼). Each run begins with a rough one in PBEsol, which in a charged cell gives a BRMIX warning, as it starts from neutral atoms. Every run is a single point at a structure that r²SCAN relaxed in our DFT code, in a cell that a learned potential had quenched. A defect's structure is a minimum from a search about one site. It needn't be the lowest there, nor its charge the stable one. The cell has one defect for about 100 O, and a uniform background cancels any charge. Its O are matched to the perfect film's by the least movement, which also names any vacant site, and a distance from the defect is from the nearest of that site and its H. r²SCAN and LAK are meta-GGAs, and HSE06 is a screened hybrid. A quadrupole coupling, as NMR sees it, is C_Q = eQV_zz/h, where V_zz is the largest principal value in size of the electric field gradient at the nucleus, with the atoms at rest and no spin. η is that tensor's asymmetry, from 0 to 1, and near 1 the sign of C_Q means little. Q is 2.85783 for ²H, −25.58 for ¹⁷O, 772 for ¹¹⁵In, 107 for ⁷¹Ga and 122 for ⁶⁷Zn, in mb (Pyykkö, Mol. Phys. 116, 1328, 2018), the last good to 8%. The cores are frozen, so their polarisation is left out. The atoms described are any H, any hydroxyl's O, the nearest metal to any H on metal and, where electrons are trapped, the nearby metal or pair of metals whose spheres gain most s electrons in r²SCAN. Beside an H, those must also match the metals that hold the electrons in our DFT code. If that leaves no O or no metal, the most changed one is added, which is that within 4 Å whose 1s level the defect moves most, up or down. In, Ga and Zn count as bonded to O within 2.65, 2.35 and 2.5 Å, and to H within 2.45, 2.2 and 2.25, and H to O within 1.3.", "film's_making": "The film is modelled by 7 cubic, periodic and stoichiometric cells of 162 atoms, with no surface and no hydrogen of their own. A learned potential cooled each from a melt, at 10 K/ps from 1,900 to 700 K, at no pressure. 5 more of this film's cells were dropped for beginning to crystallise. r²SCAN relaxed the cells to zero pressure, though a cube keeps a shear stress of about 1 GPa, and aged them: it put a vacancy (neutral, and +2) or a proton at each O, or a hydride beside each metal atom, relaxed, undid that and relaxed again, and kept any form that was over 0.04 eV lower with no O–O or metal–metal bond. A wider search can still find lower ones. A sputtered or ALD film isn't made so, and its structure may differ.", "known_errors": "Against PySCF's r²SCAN with all electrons in 11 small molecules, the gradients at In, Ga and Zn were on average 10 to 12% too small with the usual potentials, and 2 to 4% with semicore ones, which free the next s and p shells. With either they were about 4% too small at O, and 3% too large at H. In four cells of amorphous InGaZnO₄, semicore potentials raised In's by 10%, Ga's by 9% and Zn's by 4%. No value here is corrected for that. In five defects' cells with the usual potentials, a cutoff of 600 eV or four k-points moved an element's in r²SCAN by under 1% on average. No larger cell was tried, and no second code has repeated a film.", "lab_check": "Against seven measured couplings of Zn, Ga and O in crystalline oxides and hydroxides, r²SCAN's median miss was 20%, which misses our bar of 15%, LAK's 20% and HSE06's 18%. r²SCAN's were 20 to 26% too small at three Ga, 43% at the one Zn, and up to 17% too large at three O. With semicore potentials, which we tried afterwards, its median miss was 18%. We found none at In or H, or in a film.", "series": "Quadrupole couplings: added H atoms in amorphous In–Zn oxide (In:Zn = 1:1)", "cell": {"name": "cell 6, site 82", "atoms_with_no_defect": "In36 Zn36 O90", "side_Å": 12.78, "film's_density_g/cm³": 6.32}, "charge": "−1", "hydrogen_is": "a hydroxyl", "atoms_within_4_Å_of_the_defect_or_described_below,_by_their_numbers_in_this_cell,_xyz_in_Å": "H 162: 0.00 0.00 0.00; O 136: 0.68 0.29 -0.63; O 113: -1.05 1.58 0.99; Zn 36: 0.34 2.32 -0.12; Zn 47: 2.46 0.47 0.35; In 2: -0.53 0.59 -2.64; O 93: -0.66 -1.25 2.56; O 161: -2.21 1.19 -1.59; O 82: -2.81 -1.50 0.05; O 77: 2.04 2.45 0.67; O 145: -0.63 -1.43 -2.88; Zn 67: -0.01 -2.94 1.45; In 15: -1.26 0.90 2.93; O 158: -0.16 -3.31 -0.41; Zn 68: 1.40 -0.89 2.90; In 28: -1.79 -2.51 -1.49; O 91: 0.89 1.14 3.23; In 4: -2.63 2.48 0.18; O 81: 3.06 -0.56 1.86; O 103: 1.35 1.27 -3.23; In 24: 2.30 -2.29 -1.98", "about_this_form": ["In r²SCAN this form's highest filled level lies over the conduction edge or within 0.3 eV of it, so in a larger cell the band may take its electrons.", "Its H is bonded as at charge +1, and metals nearby trap the two further electrons. Except in Ga-rich films with no In, such forms nearly always lie over their site's form at +1 in HSE06, even with the Fermi level at the conduction edge."], "nuclei": [{"nucleus": "²H of atom 162", "is": "a hydroxyl's H", "neighbours_(and_how_many_O_each_metal_has)": "nearest O at 0.974 and 2.14 Å; its O has Zn at 2.04 Å (4 O), Zn at 2.12 Å (4 O), In at 2.36 Å (5 O)", "C_Q_MHz": {"r²SCAN": 0.279, "LAK": 0.279, "HSE06": 0.281}, "η": {"r²SCAN": 0.05, "LAK": 0.05, "HSE06": 0.05}}, {"nucleus": "¹⁷O of atom 136", "is": "a hydroxyl's O", "neighbours_(and_how_many_O_each_metal_has)": "Zn at 2.04 Å (4 O), Zn at 2.12 Å (4 O), In at 2.36 Å (5 O); H at 0.974 Å", "from_the_defect_Å": 0.97, "in_the_perfect_film": "Zn at 1.90 Å (4 O), In at 2.07 Å (5 O), In at 2.09 Å (4 O)", "moved_from_there_Å": 0.93, "in_the_perfect_film_in_r²SCAN": {"C_Q_MHz": 4.96, "η": 0.42}, "C_Q_MHz": {"r²SCAN": -5.64, "LAK": -6.0, "HSE06": -5.67}, "η": {"r²SCAN": 0.84, "LAK": 0.76, "HSE06": 0.86}}, {"nucleus": "¹¹⁵In of atom 24", "is": "a metal with a share of the trapped electrons", "neighbours": "O at 2.12, 2.19 and 2.29 Å; nearest metal Zn at 2.90 Å", "from_the_defect_Å": 3.8, "in_the_perfect_film": "O at 2.07, 2.08, 2.15, 2.21 and 2.40 Å; nearest metal In at 3.21 Å", "moved_from_there_Å": 0.84, "s_electrons_gained_in_r²SCAN": 0.23, "in_the_perfect_film_in_r²SCAN": {"C_Q_MHz": 325, "η": 0.38}, "C_Q_MHz": {"r²SCAN": 233, "LAK": 240, "HSE06": 249}, "η": {"r²SCAN": 0.72, "LAK": 0.77, "HSE06": 0.78}}], "other_atoms_within_4_Å": {"columns": "the atom (and its neighbours), its distance from the defect in Å, C_Q in MHz in the perfect film in r²SCAN, the same here in r²SCAN, LAK and HSE06, and η here in r²SCAN", "rows": ["O 113 (In2Zn) 2.14 4.01 5.66 5.26 5.90 0.42", "Zn 36 (4 O) 2.34 34.7 31.2 31.9 31.6 0.15", "Zn 47 (4 O) 2.53 17.5 20.1 20.5 20.3 0.40", "In 2 (5 O, was 4 O) 2.76 -319 219 218 230 0.72", "O 93 (In3Zn2) 2.92 1.24 1.06 0.88 1.15 0.37", "O 161 (In4) 2.97 -4.52 -3.18 -2.98 -3.32 0.54", "O 82 (In3) 3.19 5.37 5.24 4.75 5.61 0.24", "O 77 (InZn3) 3.26 1.36 -1.83 -1.74 -1.92 0.90", "O 145 (In3, was In4) 3.27 2.31 4.42 4.15 4.83 0.50", "Zn 67 (4 O) 3.28 30.4 32.9 33.5 33.5 0.59", "In 15 (6 O) 3.31 -63 -84 -83 -89 0.58", "O 158 (In2Zn, was In3Zn) 3.34 1.85 3.94 3.74 4.22 0.18", "Zn 68 (5 O) 3.34 21.4 19.3 19.6 19.5 0.20", "In 28 (5 O) 3.42 284 277 273 294 0.16", "O 91 (In3Zn) 3.54 1.31 1.24 1.11 1.40 0.26", "In 4 (5 O) 3.62 -326 -367 -364 -390 0.57", "O 81 (In2Zn2) 3.62 -1.53 -2.26 -2.15 -2.32 0.24", "O 103 (In2Zn2) 3.73 -1.91 -3.02 -2.85 -3.34 0.60"]}, "run_times": ["r²SCAN ground state, with core levels and field gradients, in VASP, 2 runs (162 to 163 atoms): 517 to 535 s each on 16 vCPUs (Intel Xeon).", "LAK ground state, with core levels and field gradients, in VASP (163 atoms): 633 s on 16 vCPUs (AMD EPYC).", "HSE06 ground state, with core levels and field gradients, in VASP (163 atoms): 2,694 s on 16 vCPUs (AMD EPYC)."]}